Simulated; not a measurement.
{"formula": "Ba2BiTaO6", "space_group": "Fm-3m", "property": "Bader charges", "method": {"name": "r²SCAN, with Bader's analysis of the density", "program": "our DFT code", "known_error": "In our tests on over 100 crystals, our DFT code's and VASP's mean charges of an element differed by 0.01 e in the median, and by about 0.3 e at most, in perchlorates, where our DFT code's match a calculation with all the electrons."}, "notes": ["A Bader charge is not an oxidation state: in a salt it's usually smaller, and in an alloy it also counts how the atoms share the space.", "Our own script averages the atoms' charges, and gives any maximum of the density on a bond between two like atoms of a non-metal or metalloid to those atoms.", "The values leave out spin–orbit coupling.", "The remaining notes are on the crystal's structure and ground state.", "A real form can lie above another if it is made at high pressure or temperature. DFT can also misrank two forms, as r²SCAN puts rutile above anatase, and hcp Co above bcc.", "With spin–orbit coupling a gap in r²SCAN is usually too narrow, so it needn't be nearer the real one than the gap without."], "caution": "The crystal's structure or ground state is in some doubt; see the notes after the results.", "values": {"mean_charges_e": {"Ba": 1.61, "Bi": 1.95, "Ta": 2.99, "O": -1.36}, "mean_basin_volumes_Å3": {"Ba": 24.0, "Bi": 16.3, "Ta": 8.8, "O": 14.4}}, "structure": {"cell": {"a": 8.605}, "sites": [["Ba", "8c", 0.25, 0.25, 0.25], ["Bi", "4a", 0, 0, 0], ["Ta", "4b", 0.5, 0.5, 0.5], ["O", "24e", 0.2692, 0, 0]], "relaxed_in": "r²SCAN", "starting_structure": "a calculated one from the Materials Project"}, "ground_state": {"method": "r²SCAN", "program": "our DFT code", "energy_above_hull_meV_per_atom": 25, "magnetic_order": "none"}, "notes_on_the_results": {"notes": ["The remaining notes are on the crystal's structure and ground state.", "Another structure of this formula, one from the Materials Project in space group C2/m, lies 15 meV per atom below the crystal.", "Without spin–orbit coupling, a wide gap in r²SCAN of an oxide of Bi is typically within about 10% of the measured edge of absorption."]}, "run_times": {"this_property": ["Our DFT code, r²SCAN single point with Bader charges (10 atoms, 6×6×6 k-mesh): 9 s on 4 vCPUs (AMD EPYC)."]}}